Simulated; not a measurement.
{"formula": "AgSn2Sb3", "space_group": "Cc", "property": "surface energy and work function", "of": {"face": "(0 0 1)", "terminations": ["3 Sb, with 2 Sn at 0.90 Å beneath it as cut", "Ag, with 2 Sn at 0.11 Å beneath it as cut"]}, "method": {"name": "r²SCAN+rVV10 on a slab", "program": "dft", "known_error": "In our r²SCAN tests, work functions were 0.2 eV too low on average and up to 0.7 (37 faces of 16 crystals), and five elements' mean surface energies within 21% of measurement; compounds' are untested."}, "notes": ["The surface stress is rough: in our test on one face of a metal, it went from 0.8 to 1.9 N/m with the mesh and the thickness.", "The cut breaks 3.7 Sn–Sb (2.86 to 2.87 Å) and 1.9 Ag–Sb (2.68 Å) bonds per nm², for the two new faces together.", "The slab's two sides differ, so its energy and stress are their means, and any pair of numbers is in the order of the terminations.", "The slab is bare and stoichiometric. A learned potential (PET-OMat) chose its cut and starting positions, from which r²SCAN+rVV10 relaxed it, with its middle held. A reconstruction may have been missed, and no other thickness was tried.", "The values leave out spin–orbit coupling."], "caution": "Some of these results are doubtful; see the notes after them.", "values": {"mean_surface_energy_J_per_m2": 0.54, "work_function_eV": [4.93, 4.12], "mean_tensile_surface_stress_averaged_over_directions_N_per_m": 0.4, "outer_atoms_move_out_from_slab_middle_A": [{"Sb": {"least": -0.99, "greatest": 0.24}}, {"Ag": -0.75}]}, "structure": {"cell": {"a": 7.872, "b": 13.724, "c": 7.896, "beta": 109.16}, "sites": [["Ag", "4a", 0, 0.0844, 0], ["Sn", "4a", 0.0063, 0.2501, 0.5143], ["Sn", "4a", 0.0258, 0.4186, 0.0154], ["Sb", "4a", 0.3671, 0.0812, 0.1329], ["Sb", "4a", 0.3913, 0.2535, 0.6302], ["Sb", "4a", 0.4017, 0.423, 0.1416]], "relaxed_in": "r²SCAN+rVV10", "starting_structure": "a calculated one from the Alexandria database", "slab": {"atoms": 24, "thickness_A": 14.9, "surface_cell": {"a": 7.87, "b": 7.91, "gamma": 119.8}}}, "ground_state": {"method": "r²SCAN+rVV10", "program": "dft", "energy_above_hull_meV_per_atom": 73, "magnetic_order": "none"}, "notes_on_the_results": {"notes": ["Relaxing moves Sb atoms by up to 1.5 Å, so the values are of a face that has rearranged, and may no longer end as it was cut."]}, "run_times": {"this_property": ["The learned potential PET-OMat, first guess at the structure, which DFT may not use (12 atoms): 8 s on 4 vCPUs (Intel Xeon).", "The learned potential PET-OMat, screening and relaxations of candidate slabs, 4 runs (at most 112 atoms): from 45 s (1 face) to 6.9 min (14 faces) on 16 vCPUs (AMD EPYC), summing to 10 min.", "r²SCAN+rVV10 relaxation in a fixed cell, 5 runs (cell with vacuum): from 57 s (24 atoms, 25 k-points, 6 steps) to 3.4 min (48 atoms, 12 k-points, 8 steps) on 16 vCPUs (AMD EPYC), summing to 10 min.", "r²SCAN+rVV10 single point, 9 runs: from 38 s (12 atoms, 441 k-points) to 3.4 min (48 atoms, 24 k-points, cell with vacuum) on 16 vCPUs, summing to 13 min.", "r²SCAN+rVV10 single point with band energies (24 atoms, 42 k-points, bands at 17 k-points, cell with vacuum): 4.8 min on 16 vCPUs (Intel Xeon).", "Together these used 10 vCPU-hours.", "These runs were for 5 cuts of its faces together."]}}